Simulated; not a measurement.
{"formula": "MgFe2NbO6", "space_group": "P1", "property": "electric field gradients and quadrupole couplings", "method": {"name": "r²SCAN+U (U = 2.5 eV on Fe)", "program": "dft", "known_error": "In our tests on 74 crystals, none a known magnet or with a U, 83 quadrupole couplings lay typically 10% from the measured ones, but small ones can be far off, and in four salts with nearly degenerate d orbitals Fe's Mössbauer splittings were mostly 1.6 to 3 times too large."}, "notes": ["The gradients are for atoms at rest. Vzz is the tensor's principal value of largest size. A coupling is the size of eQVzz/h, for the isotope's tabulated quadrupole moment Q (Stone, IAEA, INDC(NDS)-0833, 2021). A site's number counts its element's sites in the structure's order.", "The gradients are those of the magnetic state, whose order, uneven filling of the orbitals or slight distortion can give a site a gradient or an asymmetry that the structure's symmetry forbids. Where it makes a site's atoms differ, the largest is given. An NQR line leaves out the hyperfine field of that order, which would split it.", "The remaining notes are on the crystal's structure and ground state.", "In our tests on oxides, the gap in r²SCAN with a U missed measured ones by 0.5 eV on average, and was about as often too wide as too narrow.", "r²SCAN+U can choose the wrong magnetic order, or give one to a crystal that really has none."], "caution": "Some of these results are doubtful; see the notes after them.", "values": {"sites": {"Mg": {"Vzz_1e21_V_per_m2": -0.57, "asymmetry": 0.86, "isotope": "25Mg", "quadrupole_coupling_size_MHz": 2.72, "highest_NQR_line_MHz": 0.737}, "Fe1": {"Vzz_1e21_V_per_m2": 16.6, "asymmetry": 0.04}, "Fe2": {"Vzz_1e21_V_per_m2": 4.4, "asymmetry": 0.2}, "Nb": {"Vzz_1e21_V_per_m2": 5.69, "asymmetry": 0.11, "Vzz_axis": "at 56° to its shortest bond (to O)", "isotope": "93Nb", "quadrupole_coupling_size_MHz": 44.0, "highest_NQR_line_MHz": 7.32}, "O1": {"Vzz_1e21_V_per_m2": 2.85, "asymmetry": 0.45, "isotope": "17O", "quadrupole_coupling_size_MHz": 1.76, "highest_NQR_line_MHz": 0.51}, "O2": {"Vzz_1e21_V_per_m2": -2.71, "asymmetry": 0.98, "isotope": "17O", "quadrupole_coupling_size_MHz": 1.68, "highest_NQR_line_MHz": 0.446}, "O3": {"Vzz_1e21_V_per_m2": -2.86, "asymmetry": 0.94, "isotope": "17O", "quadrupole_coupling_size_MHz": 1.77, "highest_NQR_line_MHz": 0.472}, "O4": {"Vzz_1e21_V_per_m2": 3.18, "asymmetry": 0.21, "isotope": "17O", "quadrupole_coupling_size_MHz": 1.97, "highest_NQR_line_MHz": 0.585}, "O5": {"Vzz_1e21_V_per_m2": 2.81, "asymmetry": 0.95, "isotope": "17O", "quadrupole_coupling_size_MHz": 1.74, "highest_NQR_line_MHz": 0.464}, "O6": {"Vzz_1e21_V_per_m2": 3.05, "asymmetry": 0.36, "isotope": "17O", "quadrupole_coupling_size_MHz": 1.89, "highest_NQR_line_MHz": 0.553}}}, "structure": {"cell": {"a": 5.148, "b": 5.159, "c": 5.521, "alpha": 91.02, "beta": 116.83, "gamma": 119.56}, "sites": [["Mg", "1a", 0, 0, 0], ["Fe", "1a", 0.4166, 0.7044, 0.1252], ["Fe", "1a", 0.4265, 0.2108, 0.6398], ["Nb", "1a", 0.0009, 0.4987, 0.5047], ["O", "1a", 0.1952, 0.7824, 0.3181], ["O", "1a", 0.2076, 0.9059, 0.8007], ["O", "1a", 0.5027, 0.5937, 0.8123], ["O", "1a", 0.5336, 0.3939, 0.3219], ["O", "1a", 0.8919, 0.2952, 0.7992], ["O", "1a", 0.9308, 0.1309, 0.3229]], "relaxed_in": "r²SCAN+U (U = 2.5 eV on Fe)", "starting_structure": "a calculated one from the Alexandria database"}, "ground_state": {"method": "r²SCAN+U", "program": "dft", "energy_above_hull_meV_per_atom": 24, "magnetic_order": "ferrimagnetic"}, "notes_on_the_results": {"notes": ["By Löwdin's projections, Nb's d orbitals hold 3.06 electrons, and dxy + dx²−y² − (dxz + dyz)/2 − dz² is +0.04, with z along the axis of Vzz. These counts move charge from anions to cations, so they compare only between sites with like neighbours, and to about 0.03 electron. A positive imbalance makes Vzz more positive, but uneven p orbitals, which aren't counted, often outweigh it.", "Where the asymmetry is near 1, Vzz's sign and axis say little.", "The remaining notes are on the crystal's structure and ground state.", "The lowest calculated mixture of competing phases rests on the fitted energy of Fe, with which that metal's compounds are usually off by 0.1 eV for each of its atoms, and seldom by over 0.3. Alloys and other metal-rich compounds of Fe are left out in r²SCAN+U, and one of them might lower the mixture.", "The electrons with a U may settle in several states, and this is the lowest that a search found in this cell."]}, "run_times": {"this_property": ["r²SCAN+U single point with electric field gradients (10 atoms, 7×7×7 k-mesh, spin-polarised): 36 s on 16 vCPUs (AMD EPYC).", "r²SCAN+U single point (10 atoms, 7×7×7 k-mesh, spin-polarised): 34 s on 16 vCPUs (AMD EPYC).", "Together these used 19 vCPU-minutes."]}}